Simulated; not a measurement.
{"formula": "CaZn2(BO3)2", "space_group": "P-3", "property": "large polarons", "method": {"name": "r²SCAN+rVV10, by Fröhlich's model and Feynman's solution of it, from the band masses, the Born charges and the vibrations at Γ, with the response to a field in r²SCAN", "program": "dft", "known_error": "In our tests on six simple semiconductors and halides, the electrons' coupling lay within 20% of the value that follows from measurements in five (listed by Devreese, arXiv:cond-mat/0004497) and was half of it in CuCl (whose measured phonon we took from memory), and holes, edges of d or f bands and compounds of Pb, Bi or Po weren't tested."}, "notes": ["Masses are in electron masses, at the polar phonons' energy from each band edge, and α is the Fröhlich coupling. The model leaves out short-range forces, which can trap a carrier whatever its α.", "Here k is in the reciprocal vectors of the cell that is given.", "The remaining notes are on the crystal's structure and ground state.", "The gap in r²SCAN+rVV10 is typically 20 to 30% too narrow, by our tests."], "caution": "Some of these results are doubtful; see the notes after them.", "structure": {"cell": {"a": 5.063, "c": 5.796}, "sites": [["Ca", "1a", 0, 0, 0], ["Zn", "2d", "1/3", "2/3", 0.2952], ["B", "2d", "1/3", "2/3", 0.757], ["O", "6g", 0.0623, 0.3948, 0.7563]], "relaxed_in": "r²SCAN+rVV10", "starting_structure": "a calculated one from the Alexandria database"}, "values": {"electron_frohlich_coupling": 2.99, "electron_polaron_binding_meV": 153, "electron_polaron_mass_m_e": 1.1, "hole_frohlich_coupling": 9.27, "hole_polaron_binding_meV": null, "hole_polaron_mass_m_e": null, "mean_longitudinal_polar_phonon_meV": 49}, "ground_state": {"method": "r²SCAN+rVV10", "program": "dft", "energy_above_hull_meV_per_atom": 122, "magnetic_order": "none"}, "notes_on_the_results": {"notes": ["ε∞ is 3.07 and ε₀ is 8.86, and 1/ε∞ − 1/ε₀, as a mean over directions, is 0.212. The longitudinal polar modes that screen most lie between 17 and 169 meV. One mean stands for them only roughly.", "Electrons, at Γ: the conductivity mass is 0.60, and α uses ⟨√m⟩² = 0.60. Summed over the polar modes, α is 2.99, and with a mean phonon of 49 meV the length √(ħ/2mω) is 11.3 Å. The polaron is bound by 153 meV, and its mass is 1.1.", "Holes, at a point near k = (0.62, −0.25, 0.43): the conductivity mass is 4.1, and α uses ⟨√m⟩² = 5.5. Summed over the polar modes, α is 9.27, and with a mean phonon of 48 meV the length √(ħ/2mω) is 3.8 Å. The polaron is bound by 577 meV, and its mass is 1100. With the band's anisotropy, the coupling is taken to add to the polaron's mass as α = 11.79 would in a round band. By direction and band, the masses run from about 1.9 to 19 or more, so one mass stands for them only roughly. The polaron's binding and mass count as no value, since so strongly coupled a carrier may well trap itself and hop, which a large polaron's model doesn't describe."]}, "run_times": {"this_property": ["r²SCAN+rVV10 finite-difference Γ-point phonons with their ground state (11 atoms, 81 k-points): 26 s on 16 vCPUs (Intel Xeon).", "r²SCAN DFPT permittivity and Born charges with their ground state (11 atoms, 81 k-points, further k-points of its own for the field's response): 12 s on 16 vCPUs (Intel Xeon).", "r²SCAN+rVV10 single point with band energies, 2 runs (11 atoms, 81 k-points): 7 s (bands at 1 k-point) and 19 s (bands at 77 k-points) on 4 vCPUs (Intel Xeon).", "r²SCAN+rVV10 single point with band energies (11 atoms, 81 k-points, bands at 393 k-points): 7 s on 16 vCPUs (Intel Xeon).", "Together these used 14 vCPU-minutes."]}}